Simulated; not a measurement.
{"step": "Rh(CH2CHCH2)2* + O* → Rh(CH2CHCH2)(CH2CHCH)* + OH*", "face": "Rh(111)", "about": "Part of a network of reactions for the thermal atomic layer deposition of Rh on itself. The slab was cut from the crystal at rev-vdW-DF2's lattice (a = 3.811 Å), and is 6.6 Å thick, with its lowest 50% of atoms held. In rev-vdW-DF2's tests of this slab with Cl, CO and an adatom, a finer k-mesh than the energies' moved an energy of adsorption by up to 0.01 eV (0.6%), a wider cell (where the site was the same) by 0.04 eV (2.1%), and more held layers by 0.06 eV (3.0%), where the percentages are of those energies' mean size. The clean slab has no moment in rev-vdW-DF2, but r²SCAN+rVV10 has a magnetic state that is 3 meV an atom lower, which isn't used.", "method": "Plane-wave PAW DFT in our DFT code. rev-vdW-DF2 made the structures and vibrations, from starts that learned potentials proposed, and r²SCAN+rVV10, optB88-vdW and RPBE are single points on those structures. optB88-vdW is close kin to rev-vdW-DF2, so their agreement shows little, and RPBE has no dispersion, so it binds large fragments too weakly. A star marks what is adsorbed. Each fragment is alone in its cell on a clean face, where a film that grows is crowded and rough. Energies are electronic, with no zero-point energy unless they say so. The slab is Rh64, with its lowest 32 atoms held, in a cell of 1.01 nm² by 25 Å, with a dipole correction. Its k-mesh is 2×2 shifted for structures and 3×3 shifted for energies, which are extrapolated from a Gaussian smearing of 0.2 eV. Each energy had a search for lower electronic states. rev-vdW-DF2's also tested for a magnet, and the other methods have spin only where it found one. Wavenumbers are with the slab held still, so by the reduced mass the stretch of a bond to one of its atoms is too low, by up to about half where that atom is much the lighter. Reactants and products are each at their lowest found, and apart, from runs that aren't among those timed here. Atoms count as bonded within 1.22 times the sum of their covalent radii plus 0.1 Å, and hollows of different stacking aren't told apart.", "search": "The learned potential PET-MAD began 18 scans and 40 guesses with the bonds half made, and refined the lowest, which it also tried at 24 other places. Another learned potential climbed from 32 copies of the lowest tops. DFT tried 3 of the lowest paths, and a lower one may exist. Moves between sites and conformers are taken to be faster than the step. One calculator jumped between all these structures, which is the likely cause of any warning on its trajectory's energy.", "known_errors": ["Against 15 barriers of small molecules on Ru, Rh, Ir and NiAl, derived from measurements (three are those of functionals that match molecular beams, one of them RPBE), the mean absolute error was 0.41 eV (46% of the mean size) in rev-vdW-DF2, 0.50 (55%) in r²SCAN+rVV10, 0.35 (39%) in optB88-vdW and 0.16 (18%) in RPBE. On average rev-vdW-DF2 put the 7 from the gas 0.56 eV (77%) too low, the 5 splittings on the surface 0.29 eV (31%) too low and the 3 recombinations 0.28 eV (22%) too high. In rev-vdW-DF2, 29 differences between them of over 0.2 eV (0.87 on average) were 58% off, and 86% had the right sign. So rev-vdW-DF2 missed our pass mark (0.2 eV and 25%, with differences under 50% off and 85% right in sign). RPBE met it. Trends between faces are barely tested. No measured case had a halogen, a precursor or a large ligand, or was on Mo or a silicide.", "In all 26 whole reactions that were checked against tabulated enthalpies (of metal halides, carbonyls and RuO₄), all four methods put the way from the gaseous precursor to the film too far uphill, by a mean 1.6 to 1.9 eV a molecule (47% to 57% of the mean size). Their spread doesn't show this error, and how it's shared among the steps is unknown.", "A random 162 steps were searched again on PET-MAD alone, about three times as hard and from another seed. In rev-vdW-DF2 its top was over 0.1 eV lower (about 14% of a typical barrier) in 24, and that much higher in 11. Only 10 of the lower ones were converged saddles that lead to the products, and those were at most 0.5 eV lower.", "As a test of the program alone, VASP made r²SCAN+rVV10 single points on the same structures for 1099 steps of smaller fragments without spin. Its barriers differed from our DFT code's by a mean 0.004 eV (0.6% of their mean size), and by at most 0.03."], "outcome": "The top is a saddle that was converged on DFT's forces, with a negative curvature along its mode. DFT relaxations from its two sides gave the structures before and after it. Those could stop at 0.05 eV/Å, so either may be a shelf and no true minimum.", "top_above_the_reactants_eV": {"rev-vdW-DF2": 1.46, "r²SCAN+rVV10": 1.58, "optB88-vdW": 1.53, "RPBE": 1.52, "range": "0.12 eV, 8% of their mean size (0.12 eV without RPBE)"}, "reaction_energy_eV": {"rev-vdW-DF2": -0.21, "r²SCAN+rVV10": -0.34, "optB88-vdW": -0.15, "RPBE": -0.05, "range": "0.29 eV, 155% of their mean size (0.19 eV without RPBE)", "signs": "agree"}, "rates": {"about": "By transition-state theory, at kT/h over the highest in free energy of the top and the two sides, with no tunnelling, diffusion or count of equivalent paths. Where two fragments meet, a constant is per site, and is to be multiplied by both coverages. The adsorbate's atoms vibrate harmonically on a rigid slab, with imaginary modes and those under 50 cm⁻¹ raised to that, which understates the entropy of what is loosely bound.", "°C": [200, 300, 400], "forward": {"rev-vdW-DF2_zero_point_change_to_the_top_eV": -0.16, "rev-vdW-DF2_prefactor_over_the_top_at_300_°C_per_s": "7.1e+12", "log10_rate_constant_per_s": {"rev-vdW-DF2": [-1.1, 1.4, 3.1], "r²SCAN+rVV10": [-2.3, 0.4, 2.3], "optB88-vdW": [-1.8, 0.8, 2.6], "RPBE": [-1.7, 0.9, 2.7], "range": [1.2, 1.0, 0.8], "range_without_RPBE": [1.2, 1.0, 0.8]}}, "backward": {"rev-vdW-DF2_zero_point_change_to_the_top_eV": -0.15, "rev-vdW-DF2_prefactor_over_the_top_at_300_°C_per_s": "9.0e+12", "log10_rate_constant_per_s": {"rev-vdW-DF2": [-3.4, -0.5, 1.5], "r²SCAN+rVV10": [-5.9, -2.6, -0.2], "optB88-vdW": [-3.4, -0.6, 1.5], "RPBE": [-2.2, 0.5, 2.3], "range": [3.7, 3.1, 2.5], "range_without_RPBE": [2.5, 2.1, 1.7]}}}, "in_rev-vdW-DF2": {"apart": {"Rh(CH2CHCH2)2*": "Rh to 3 Rh; C to 1 Rh (×3)", "O*": "O to 3 Rh", "Rh(CH2CHCH2)(CH2CHCH)*": "Rh to 3 Rh; C to 1 Rh (×4)", "OH*": "O to 3 Rh"}, "along_the_path": {"before": {"eV_against_the_top_on_the_structures_mesh": -1.12, "parting_C10–H12_Å": 1.09, "forming_H12–O18_Å": 2.38, "bonded": "Rh to 3 Rh; C to 1 Rh; O to 3 Rh"}, "top": {"eV_against_the_top_on_the_structures_mesh": 0.0, "parting_C10–H12_Å": 1.34, "forming_H12–O18_Å": 1.27, "bonded": "Rh to 3 Rh; C to 1 Rh (×2); O to 3 Rh"}, "after": {"eV_against_the_top_on_the_structures_mesh": -0.72, "parting_C10–H12_Å": 2.98, "forming_H12–O18_Å": 0.97, "bonded": "Rh to 3 Rh; C to 1 Rh (×2); O to 3 Rh"}}, "at_the_top": {"bonds_to_the_slab_Å": {"Rh1–Rh(s)": [2.59, 2.65, 2.66], "C10–Rh(s)": [2.13], "C15–Rh(s)": [2.1], "O18–Rh(s)": [2.05, 2.06, 2.25]}, "own_bonds_Å": {"Rh1–C2": 2.21, "Rh1–C5": 2.13, "C2–C5": 1.41, "Rh1–C7": 2.19, "C5–C7": 1.43, "Rh1–C10": 2.2, "C10–H12": 1.34, "Rh1–C13": 2.21, "C10–C13": 1.43, "C13–C15": 1.49}, "bader_charge_e": -0.63, "bader_charges_e": {"Rh1": 0.32, "C2": -0.08, "C5": -0.07, "C7": -0.12, "C10": -0.34, "C13": -0.06, "C15": -0.11, "O18": -0.86}, "work_function_eV": {"clean": 5.43, "with_it": 4.29}, "d_band_centre_of_the_bonded_atoms_when_clean_eV": -1.77, "largest_move_of_a_slab_atom_Å": 0.19, "wavenumbers_cm-1": "1407i 36 63 76 110 116 135 163 213 249 292 317 348 363 378 388 425 477 496 530 544 606 690 702 740 833 885 886 900 905 936 970 997 1003 1050 1117 1142 1169 1209 1245 1334 1366 1369 1433 1472 2842 2923 2945 2947 2954 3012 3045 3096 3115", "structure_Å": "Rh1 0.00 0.00 2.18; C2 1.34 1.10 3.54; H3 1.79 1.85 2.87; H4 2.05 0.53 4.14; C5 0.00 1.21 3.94; H6 -0.38 0.68 4.82; C7 -0.89 1.82 3.01; H8 -0.55 2.70 2.45; H9 -1.97 1.78 3.17; C10 0.00 -2.19 2.27; H11 -0.90 -2.25 2.90; H12 0.04 -3.49 1.91; C13 1.21 -1.72 2.86; H14 1.24 -1.62 3.96; C15 2.54 -1.91 2.22; H16 2.89 -2.95 2.41; H17 3.30 -1.22 2.63; O18 -0.08 -4.67 1.44; Rh(s) -0.11 -1.76 0.19; Rh(s) -1.44 0.58 0.04; Rh(s) 1.30 0.59 0.01; Rh(s) 2.63 -1.77 0.12; Rh(s) -0.07 -6.45 0.06; Rh(s) -1.45 -4.11 0.02; Rh(s) 1.29 -4.13 0.00"}}, "run_times": ["a search for a fragment's poses with the learned potential PET-MAD (81 atoms): 328 s on 16 vCPUs (AMD EPYC).", "a search for a step's saddles with the learned potential PET-MAD (82 atoms): 1,500 s on 16 vCPUs (AMD EPYC).", "rev-vdW-DF2 search for a saddle and its ends in our DFT code, with the learned potential PET-MAD choosing the steps (82 atoms): 979 s on 16 vCPUs (AMD EPYC).", "rev-vdW-DF2 relaxation of a slab in our DFT code (64 atoms): 27 s on 16 vCPUs (AMD EPYC).", "rev-vdW-DF2 single point on a slab in our DFT code, with a search for lower electronic states, 3 runs (64 to 82 atoms): 18 to 332 s each on 16 vCPUs (AMD EPYC).", "r²SCAN+rVV10 single point on a slab in our DFT code, with a search for lower electronic states, 2 runs (64 to 82 atoms): 101 to 141 s each on 16 vCPUs (AMD EPYC).", "optB88-vdW single point on a slab in our DFT code, with a search for lower electronic states, 2 runs (64 to 82 atoms): 40 to 61 s each on 16 vCPUs (AMD EPYC).", "RPBE single point on a slab in our DFT code, with a search for lower electronic states, 2 runs (64 to 82 atoms): 29 to 40 s each on 16 vCPUs (AMD EPYC).", "searches for saddles and their ends with a learned potential, and not DFT (82 atoms): 16 s on one shared H100.", "rev-vdW-DF2 force constants of an adsorbate by finite differences in our DFT code, 3 runs (82 atoms): 501 to 598 s each on 16 vCPUs (AMD EPYC)."]}